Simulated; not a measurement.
{"formula": "Rb2Ag2HfSe4", "space_group": "C222", "property": "effective masses", "method": {"name": "r²SCAN+rVV10 without spin–orbit coupling or phonons, as the bare bands' conductivity masses, averaged over each edge's carriers at 300 K", "program": "The DFT code and BoltzTraP2 26.3.1", "known_error": "In our tests against HSE06 with spin–orbit coupling, r²SCAN's mean masses were 8% off for the electrons of 12 semiconductors and 13% off for the holes of nine, which were mostly too light."}, "notes": ["A carrier's mass is the harmonic mean over directions.", "The distance to the next band is the least at one k-point, among the states within 0.1 eV of the edge.", "Coordinates of k are in the reciprocal axes of the conventional cell.", "The remaining notes are on the crystal's structure and ground state.", "r²SCAN+rVV10 puts Cu's and Ag's filled d levels too high, so such a compound's gap is typically 0.6 to 1.1 eV too narrow, and can close."], "structure": {"cell": {"a": 6.193, "b": 13.818, "c": 6.169}, "sites": [["Rb", "4k", 0.25, 0.25, 0.266], ["Ag", "2a", 0, 0, 0], ["Ag", "2c", 0.5, 0, 0.5], ["Hf", "2b", 0, 0.5, 0], ["Se", "8l", 0.2316, 0.39, 0.7692]], "relaxed_in": "r²SCAN+rVV10", "starting_structure": "a calculated one, made by putting other elements into a structure from the Materials Project or the Crystallography Open Database and relaxing it with the learned potential PET-OMat"}, "values": {"electron_mass_mₑ": 0.36, "electron_masses_by_direction_mₑ": {"along b": 0.32, "along a": 0.35, "along c": 0.44}, "electron_density_of_states_mass_mₑ": 0.35, "effective_density_of_conduction_states_at_300_K_per_cm3": 5.3e+18, "conduction_bottom_at": "Γ", "distance_to_the_next_conduction_band_eV": 0.76, "hole_mass_mₑ": 0.89, "hole_masses_by_direction_mₑ": {"along a": 0.65, "along c": 0.71, "along b": 2.3}, "hole_density_of_states_mass_mₑ": 2.8, "effective_density_of_valence_states_at_300_K_per_cm3": 1.1e+20, "valence_top_at": "zone-boundary point k = (0, 0, 0.5)", "distance_to_the_next_valence_band_eV": 0.2}, "ground_state": {"method": "r²SCAN+rVV10", "program": "dft", "energy_above_hull_meV_per_atom": 0, "magnetic_order": "none"}, "run_times": {"this_property": ["r²SCAN+rVV10 single point with band energies (9 atoms, 36 k-points, bands at 42 k-points): 25 s on 4 vCPUs (Intel Xeon).", "r²SCAN+rVV10 single point with band energies, 5 runs (9 atoms, 36 k-points): from 21 s (bands at 128 k-points) to 35 s (bands at 223 k-points) on 16 vCPUs (Intel Xeon), summing to 2.3 min.", "BoltzTraP2, band interpolation and Boltzmann transport (9 atoms, 4 bands, 605 irreducible k-points): 15 s on 4 vCPUs (AMD EPYC).", "Together these used 40 vCPU-minutes."]}}